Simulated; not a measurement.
{"formula": "Y2RuPtAl4", "space_group": "Amm2", "property": "orbital make-up of the electronic states", "method": {"name": "r²SCAN, with Löwdin's projections of the states", "program": "our DFT code", "known_error": "In our tests on 61 crystals, our DFT code and VASP agreed within 0.05 eV on a centre and 1 point on a share nine times in ten, but another choice of orbitals often changes a share by 10 to 60% of itself, and typically moves a centre by 0.1 eV, or by 0.3 for an early metal's d and 0.7 for a metal's p."}, "notes": ["Our DFT code projects the states on free atoms' orbitals, made orthogonal by Löwdin's method, and our own script averages over energy, so counts and shares are approximate.", "A shell's centre is the mean energy of the middle 80% of its filled states, over all its element's atoms, and its marks are the means around their 10% and 90% points. Its count includes its share of the bonds, so a formally empty shell has one too.", "Energies are from the Fermi level, and states are counted down to −12 eV, or −17 for Y 4d and Al 3p. A shell may have gaps between its marks, so its centre is a mean and needn't be a level. Weight in a distant band can pull a mark far out, and the centre too.", "Densities of states are of both spins, and are converged to about 5%, except beside narrow peaks and in dips. Those at the Fermi level are averaged over about 0.1 eV, so beside a steep edge they take in its tail.", "The rest of the states lies in shells that aren't named, such as most elements' outer s, or in no orbital, as between the atoms. Most metals' empty p shells aren't projected on, so their neighbours' counts and shares take in part of that weight.", "The d shell of Y is wide enough to take in part of the neighbours' states, so its weight in the filled states and at the Fermi level can be too high.", "These states are calculated without spin–orbit coupling, which would split Pt 5d."], "structure": {"cell": {"a": 7.139, "b": 4.179, "c": 10.231}, "sites": [["Y", "2a", 0, 0, 0], ["Y", "2b", 0.5, 0, 0.1289], ["Ru", "2a", 0, 0, 0.2754], ["Pt", "2b", 0.5, 0, 0.8474], ["Al", "4c", 0.1926, 0, 0.7194], ["Al", "4c", 0.3041, 0, 0.407]], "relaxed_in": "r²SCAN", "starting_structure": "a calculated one from the Open Quantum Materials Database"}, "values": {"filled_shells": {"Y 4d": {"electrons_per_atom": 2.0, "centre_eV": -2.41, "lower_mark_eV": -5.9, "upper_mark_eV": -0.3}, "Ru 4d": {"electrons_per_atom": 7.7, "centre_eV": -2.12, "lower_mark_eV": -3.9, "upper_mark_eV": -0.8}, "Pt 5d": {"electrons_per_atom": 9.0, "centre_eV": -4.2, "lower_mark_eV": -5.6, "upper_mark_eV": -2.4}, "Al 3p": {"electrons_per_atom": 2.2, "centre_eV": -2.94, "lower_mark_eV": -6.5, "upper_mark_eV": -0.5}}, "states_at_the_fermi_level_per_eV_per_atom": 0.54, "mean_states_per_eV_per_atom_in_ranges_from_the_fermi_level": {"−1.5 to 0 eV": 0.62, "−0.3 to 0 eV": 0.56, "0 to 0.3 eV": 0.56, "0 to 1.5 eV": 0.36}, "shares_at_the_fermi_level_percent": {"Al 3p": 37, "Y 4d": 33, "Ru 4d": 14, "Pt 5d": 4, "the rest": 12}, "states_at_the_fermi_level_per_eV_per_atom_of_its_element": {"Y 4d": 0.71, "Ru 4d": 0.62, "Pt 5d": 0.17, "Al 3p": 0.4}}, "ground_state": {"method": "r²SCAN", "program": "our DFT code", "energy_above_hull_meV_per_atom": 62, "magnetic_order": "none"}, "notes_on_the_results": {"notes": ["Within 1.5 eV of the Fermi level the density of states, per eV and atom and averaged over about 0.1 eV, is highest (0.75) at −1.15 eV. Within 1.5 eV of the Fermi level it is lowest (0.23) at +1.00 eV."]}, "run_times": {"this_property": ["Our DFT code, r²SCAN single point with density of states (8 atoms, 405 k-points, 2,601-point k-mesh for the density of states): 31 s on 16 vCPUs (AMD EPYC)."]}}